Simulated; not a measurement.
{"formula": "FePt2Ag", "space_group": "R-3m", "property": "relaxed structure and formation energy", "method": {"name": "r²SCAN", "program": "our DFT code", "known_error": "On magnetic metals in our tests, it missed measured formation enthalpies by 0.08 eV per atom and volumes by 2% on average. Its competing phases and elements may have used any of our builds. Put on one zero, their energies agreed within 0.13 meV per atom in nine of ten, but about one magnetic run in fifty ended in another state."}, "notes": ["A learned potential took the relaxation's first steps, and DFT finished it. No distortion of lower symmetry was looked for, except any that an order of spins or orbitals brings, so the crystal may be unstable against one.", "The values with spin–orbit coupling rest on a further run, with no atom moved and the spins started along c. All the others leave it out. In our tests on six compounds, our DFT code and VASP differed by 0.01 eV per atom on average in the coupling's effect on the formation energy.", "The hull is built from a list of measured and predicted phases of these elements, in the same method. Most of those were relaxed by a learned potential and then loosely by DFT, which in a few left the potential's cell as it was.", "In our tests the cohesive energies of 22 transition metals missed by 0.4 eV per atom on average, and a compound carries its elements' errors in proportion.", "The states at the Fermi level are averaged over about 0.1 eV.", "The formation energy is relative to ferromagnetic bcc Fe, fcc Pt and fcc Ag.", "Our list of phases has no other structure of this formula, so none was compared.", "r²SCAN puts the magnetic metals Cr, Fe and Co too low in energy beside many of their compounds, so one that has been made can seem unstable, most of all where that element is among its competing phases. In our tests, the formation energies of CoSb, Co₂P, Zr₂Co, HfCo₂, FeGe, FeSi and Cr₃Si lay about 0.1 to 0.2 eV per atom above measured ones, but those of Pt's alloys with Cr or Fe (CrPt₃, FePt, FePt₃ and Fe₃Pt) lay about as far below.", "r²SCAN can give a metal moments that are too large, or that the real one lacks, and can choose the wrong order."], "caution": "Some of these results are doubtful; see the notes after them.", "structure": {"cell": {"a": 2.774, "c": 27.15}, "sites": [["Fe", "3a", 0, 0, 0], ["Pt", "6c", 0, 0, 0.2566], ["Ag", "3b", 0, 0, 0.5]], "relaxed_in": "r²SCAN", "before_relaxation": {"source": "a calculated one from the Alexandria database", "space_group": "R-3m", "cell": {"a": 2.78, "c": 27.518}, "sites": [["Fe", "3a", 0, 0, 0], ["Pt", "6c", 0, 0, 0.2567], ["Ag", "3b", 0, 0, 0.5]]}}, "values": {"formation_energy_eV_per_atom": -0.172, "energy_above_hull_meV_per_atom": 62, "cohesive_energy_eV_per_atom": 4.9, "band_gap_eV": 0.0, "states_at_fermi_level_per_eV_per_atom": 0.55, "unenhanced_sommerfeld_coefficient_mJ_per_K2_per_mol_of_atoms": 1.3, "density_g_per_cm3": 15.26, "volume_Å3_per_atom": 15.07, "magnetic_order": "ferromagnetic", "kind_of_order_is_decided_in_this_method": false, "net_moment_μB_per_formula_unit": 3.76, "formation_energy_with_spin_orbit_eV_per_atom": -0.154, "band_gap_with_spin_orbit_eV": 0.0, "states_at_fermi_level_with_spin_orbit_per_eV_per_atom": 0.58, "dimensions_of_bonding": 3, "is_polar": false, "nearest_neighbours_Å": {"Fe–Pt": 2.63, "Ag–Ag": 2.77}, "neighbours": {"Fe": "6 Pt at 2.63 Å and 6 Fe at 2.77 Å [cuboctahedron]", "Pt": "3 Fe at 2.63 Å, 6 Pt at 2.77 Å and 3 Ag at 2.92 Å [cuboctahedron]", "Ag": "6 Ag at 2.77 Å and 6 Pt at 2.92 Å [cuboctahedron]"}, "lowest_mixture_of_other_formulas": [{"formula": "FePt3", "space_group": "Pm-3m", "share_of_atoms": 0.5, "formation_energy_eV_per_atom": -0.297, "structure_is_from": "the Materials Project"}, {"formula": "FePt", "space_group": "P4/mmm", "share_of_atoms": 0.25, "formation_energy_eV_per_atom": -0.341, "structure_is_from": "the Materials Project"}, {"formula": "Ag", "share_of_atoms": 0.25}], "energy_above_that_mixture_meV_per_atom": 62}, "notes_on_the_results": {"notes": ["The magnetic order is undecided, since the lowest states are too close to rank with confidence."]}, "run_times": {"relaxation_and_ground_state": ["The learned potential PET-OMat, first guess at the structure, which DFT may not use (4 atoms): 9 s on 4 vCPUs (AMD EPYC).", "Our DFT code, r²SCAN single point, 7 runs: from 6 s (4 atoms, 128 k-points, spin-polarised) to 16 s (4 atoms, 1,600 k-points, spin-polarised, light settings) on 4 vCPUs (AMD EPYC), summing to 73 s.", "Our DFT code, r²SCAN single point, 5 runs (spin-polarised): from 19 s (8 atoms, 1,728 k-points) to 38 s (16 atoms, 400 k-points, light settings) on 16 vCPUs (AMD EPYC), summing to 2.5 min.", "Our DFT code, r²SCAN relaxation (4 atoms, 675 k-points, spin-polarised, 5 steps): 14 s on 4 vCPUs (AMD EPYC).", "Our DFT code, r²SCAN relaxation, 3 runs (spin-polarised): from 22 s (8 atoms, 1,728 k-points, 4 steps) to 32 s (4 atoms, 3,456 k-points, 6 steps) on 16 vCPUs (AMD EPYC), summing to 80 s.", "Our DFT code, r²SCAN single point, 2 runs (8 atoms, 392 k-points, spin-polarised, light settings): 13 to 20 s each on 16 vCPUs (AMD EPYC).", "Our DFT code, r²SCAN single point with band energies (4 atoms, 3,456 k-points, bands at 338 k-points, spin-polarised): 16 s on 16 vCPUs (AMD EPYC).", "Our DFT code, r²SCAN single point with density of states (4 atoms, 2,646 k-points, spin-polarised): 12 s on 16 vCPUs (AMD EPYC).", "Our DFT code, r²SCAN+SOC single point with density of states (4 atoms, 2,646 k-points): 29 s on 16 vCPUs (AMD EPYC).", "Together these used 91 vCPU-minutes."]}}